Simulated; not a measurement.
{"formula": "AgCdGaTe3", "space_group": "Cm", "property": "quasiparticle band gap", "method": {"name": "G₀W₀ from HSE06, without phonons or spin–orbit coupling, but for the values that name the coupling", "program": "dft", "known_error": "In our tests on six crystals whose gaps in r²SCAN are too narrow to start from, G₀W₀ from HSE06 without spin–orbit coupling was 0.1 to 0.5 eV wider than the measured gap."}, "notes": ["For the gap with spin–orbit coupling, each band edge is moved as the coupling moves it in r²SCAN.", "The DFT code gives the quasiparticle levels, and our own scripts extrapolate them in plane waves and k-points and interpolate them onto a denser mesh of k-points.", "Coordinates of k are in the reciprocal axes of the conventional cell.", "The remaining notes are on the crystal's structure and ground state.", "The ground state's two gaps alone don't show whether spin–orbit coupling has inverted the bands."], "caution": "Some of these results are doubtful; see the notes after them.", "structure": {"cell": {"a": 14.825, "b": 4.427, "c": 6.43, "beta": 115.76}, "sites": [["Ag", "2a", 0, 0, 0], ["Cd", "2a", 0.3273, 0, 0.3238], ["Ga", "2a", 0.6592, 0, 0.6402], ["Te", "2a", 0.1593, 0, 0.8831], ["Te", "2a", 0.5006, 0, 0.2534], ["Te", "2a", 0.8247, 0, 0.59]], "relaxed_in": "r²SCAN+rVV10", "starting_structure": "a calculated one, made by putting other elements into a structure from the Materials Project or the Crystallography Open Database and relaxing it with the learned potential PET-OMat"}, "values": {"band_gap_eV": 1.04, "gap_type": "direct, or nearly so", "valence_top_at": "Γ", "conduction_bottom_at": "Γ", "least_direct_gap_eV": 1.04, "numerical_error_eV": 0.07, "quasiparticle_weight_at_valence_top": 0.77, "quasiparticle_weight_at_conduction_bottom": 0.79, "gap_between_the_same_states_in_HSE06_eV": 0.75, "gap_between_the_same_states_with_bare_exchange_eV": 5.7, "band_gap_with_spin_orbit_eV": 0.95, "gap_type_with_spin_orbit": "direct", "least_direct_gap_with_spin_orbit_eV": 0.95}, "ground_state": {"method": "r²SCAN+rVV10", "program": "dft", "energy_above_hull_meV_per_atom": 22, "band_gap_eV": 0.3, "band_gap_with_spin_orbit_eV": 0.2, "magnetic_order": "none"}, "notes_on_the_results": {"notes": ["Other k-points, in another valley or along a flat band, lie so near an edge in energy that whether the gap is direct is too close to tell. Taken at face value, the valence band is 0.02 eV lower at a point near k = (0.56, 0, 0.03) than at Γ.", "On 72 k-points, with the screening and the empty bands cut off at 100 eV, G₀W₀'s gap is an unconverged 0.95 eV. Extrapolating the mesh, from 36 and 72 points, changes that by +0.05 eV. Extrapolating the basis, by runs with harder PAW files and cutoffs of up to 260 eV on a coarser mesh, and by a remainder that is fitted to higher cutoffs in small cells, changes it by +0.05 eV. The numerical error is about ±0.07 eV, mostly from the basis.", "With the coupling, r²SCAN's least direct gap is 0.22 eV. Its bands are taken not to be inverted, since the states on the gap's two sides don't exchange their weights on the elements."]}, "run_times": {"this_property": ["G₀W₀@HSE06 quasiparticle energies with their ground state, 4 runs (6 atoms): from 21 s (4 k-points, 518 bands, 105 eV screening cutoff) to 79 s (4 k-points, 1,863 bands, 260 eV screening cutoff) on 16 vCPUs (AMD EPYC), summing to 3.0 min.", "G₀W₀@HSE06 quasiparticle energies with their ground state (6 atoms, 72 k-points, 482 bands, 100 eV screening cutoff): 63 s on 60 vCPUs (Intel Xeon).", "G₀W₀@HSE06 quasiparticle energies with their ground state (6 atoms, 4 k-points, 482 bands, 100 eV screening cutoff): 15 s on 4 vCPUs (AMD EPYC).", "r²SCAN+rVV10 single point with band energies, 2 runs (6 atoms, 135 k-points): 4 s (bands at 2 k-points) and 8 s (bands at 27 k-points) on 16 vCPUs (AMD EPYC).", "r²SCAN single point, 2 runs (6 atoms): 13 s (48 k-points) and 14 s (192 k-points) on 4 vCPUs.", "r²SCAN single point with band energies, 4 runs (6 atoms): from 8 s (135 k-points, bands at 2 k-points) to 41 s (135 k-points, bands at 164 k-points) on 4 vCPUs, summing to 74 s.", "r²SCAN+SOC single point with band energies (6 atoms, 72 k-points, with a search for the band edges over many further k-points): 4 s on one H100 GPU.", "r²SCAN+SOC single point with band energies (6 atoms, 72 k-points, bands at 9 k-points): 41 s on 16 vCPUs (Intel Xeon).", "Together these used 2.2 vCPU-hours and 4 s of an H100."]}}